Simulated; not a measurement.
{"formula": "NiAlSi", "space_group": "R-3m", "property": "orbital make-up of the electronic states", "method": {"name": "r²SCAN, with Löwdin's projections of the states", "program": "our DFT code", "known_error": "In our tests on 61 crystals, our DFT code and VASP agreed within 0.05 eV on a centre and 1 point on a share nine times in ten, but another choice of orbitals often changes a share by 10 to 60% of itself, and typically moves a centre by 0.1 eV, or by 0.3 for an early metal's d and 0.7 for a metal's p."}, "notes": ["Our DFT code projects the states on free atoms' orbitals, made orthogonal by Löwdin's method, and our own script averages over energy, so counts and shares are approximate.", "A shell's centre is the mean energy of the middle 80% of its filled states, over all its element's atoms, and its marks are the means around their 10% and 90% points. Its count includes its share of the bonds, so a formally empty shell has one too.", "Energies are from the Fermi level, and states are counted down to −12 eV, or −17 for Al 3p and Si 3p. A shell may have gaps between its marks, so its centre is a mean and needn't be a level. Weight in a distant band can pull a mark far out, and the centre too.", "Densities of states are of both spins, and are converged to about 5%, except beside narrow peaks and in dips. Those at the Fermi level are averaged over about 0.1 eV, so beside a steep edge they take in its tail.", "The rest of the states lies in shells that aren't named, such as most elements' outer s, or in no orbital, as between the atoms. Most metals' empty p shells aren't projected on, so their neighbours' counts and shares take in part of that weight."], "structure": {"cell": {"a": 3.842, "c": 19.366}, "sites": [["Ni", "3a", 0, 0, 0], ["Ni", "3b", 0, 0, 0.5], ["Al", "6c", 0, 0, 0.1223], ["Si", "6c", 0, 0, 0.3772]], "relaxed_in": "r²SCAN", "starting_structure": "a calculated one from the Alexandria database"}, "values": {"filled_shells": {"Ni 3d": {"electrons_per_atom": 8.9, "centre_eV": -2.88, "lower_mark_eV": -4.4, "upper_mark_eV": -1.6}, "Al 3p": {"electrons_per_atom": 2.2, "centre_eV": -4.18, "lower_mark_eV": -9.4, "upper_mark_eV": -0.6}, "Si 3p": {"electrons_per_atom": 2.8, "centre_eV": -4.2, "lower_mark_eV": -8.2, "upper_mark_eV": -1.0}}, "states_at_the_fermi_level_per_eV_per_atom": 0.29, "mean_states_per_eV_per_atom_in_ranges_from_the_fermi_level": {"−1.5 to 0 eV": 0.4, "−0.3 to 0 eV": 0.33, "0 to 0.3 eV": 0.26, "0 to 1.5 eV": 0.21}, "shares_at_the_fermi_level_percent": {"Al 3p": 35, "Si 3p": 26, "Ni 3d": 23, "the rest": 16}, "states_at_the_fermi_level_per_eV_per_atom_of_its_element": {"Ni 3d": 0.2, "Al 3p": 0.31, "Si 3p": 0.22}}, "ground_state": {"method": "r²SCAN", "program": "our DFT code", "energy_above_hull_meV_per_atom": 60, "magnetic_order": "none"}, "notes_on_the_results": {"notes": ["Within 1.5 eV of the Fermi level the density of states, per eV and atom and averaged over about 0.1 eV, is highest (0.58) at the lower end of that range. Within 1.5 eV of the Fermi level it is lowest (0.15) at +0.90 eV.", "The remaining notes are on the crystal's structure and ground state.", "The crystal lies 60 meV per atom above another structure of this formula, one from Alexandria in space group F-43m."]}, "run_times": {"this_property": ["Our DFT code, r²SCAN single point with density of states (6 atoms, 11×11×11 k-mesh, 20×20×20 k-mesh for the density of states): 9 s on 16 vCPUs (AMD EPYC)."]}}